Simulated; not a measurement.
{"formula": "KHg2AlSe4", "space_group": "I222", "property": "spin–orbit splittings at the band edges", "method": {"name": "r²SCAN with spin–orbit coupling", "program": "dft", "known_error": "In our tests on 11 semiconductors with no atom heavier than tellurium, r²SCAN's split-off energies were typically 5% under the measured ones (in Carrier and Wei, arXiv:cond-mat/0403409), while its gaps are usually too narrow, and its spin splittings have had only one test against measurement (Sakano et al., arXiv:1205.3005)."}, "notes": ["The bands, and so the gap, were made self-consistent with spin–orbit coupling, with no atom moved.", "Coordinates of k are in the reciprocal axes of the conventional cell.", "The remaining notes are on the crystal's structure and ground state.", "The gap in r²SCAN+rVV10 is typically 20 to 30% too narrow, by our tests."], "structure": {"cell": {"a": 6.74, "b": 7.927, "c": 8.554}, "sites": [["K", "2a", 0, 0, 0], ["Hg", "4j", 0, 0.5, 0.1815], ["Al", "2c", 0, 0, 0.5], ["Se", "8k", 0.2018, 0.1839, 0.3435]], "relaxed_in": "r²SCAN+rVV10", "starting_structure": "a calculated one from the Alexandria database"}, "values": {"r²SCAN_gap_without_the_coupling_eV": 1.37, "r²SCAN_gap_with_the_coupling_eV": 1.35, "valence_top_at": "near k = (0.06, 0, 1)", "conduction_bottom_at": "Γ", "valence_spin_splitting_meV": 30, "valence_spin_splitting_coefficient_α_eV_Å": 0.3, "conduction_spin_splitting_meV": 0, "conduction_spin_splitting_coefficient_α_eV_Å": 0.09}, "ground_state": {"method": "r²SCAN+rVV10", "program": "dft", "energy_above_hull_meV_per_atom": 26, "magnetic_order": "none"}, "notes_on_the_results": {"notes": ["Without the coupling, neither edge is a threefold level that lies clear of the other bands, so no split-off energy is given.", "Spins at the valence edge: the band's two branches lie 30 meV apart. The edge lies 0.052 Å⁻¹ from the zone-boundary point k = (0, 0, 1), where time reversal makes them meet, and 7.8 meV higher than the band there. Near that point they part by 2αk, with a linear coefficient α of 0.30 eV Å across [0 1 0] and next to nothing along it. The spins turn the opposite way to k as k goes round the point, in Dresselhaus's pattern. Their component along any one axis makes up at most 51% of their squared length, with each direction of k weighted by its splitting squared. Rashba's pattern makes up 0% of the spins' squared length, with the same weights.", "Spins at the conduction edge: the band's two branches lie within 1 meV of each other. Near Γ they part by 2αk, with a linear coefficient α of 0.09 eV Å along [1 0 0], 0.08 along [0 1 0], and under 0.05 at right angles to both. The spins point towards the point or away from it, in a radial pattern, one way where k lies along [0 1 0] and the other way where it lies across that. Their component along any one axis makes up at most 55% of their squared length, with each direction of k weighted by its splitting squared. Rashba's pattern makes up 0% of the spins' squared length, with the same weights."]}, "run_times": {"this_property": ["r²SCAN single point, 2 runs (8 atoms): 10 s (45 k-points) and 28 s (192 k-points) on 4 vCPUs (Intel Xeon).", "r²SCAN single point with band energies, 2 runs (8 atoms, 45 k-points): 17 s (bands at 8 k-points) and 30 s (bands at 51 k-points) on 4 vCPUs (Intel Xeon).", "r²SCAN+SOC single point with band energies (8 atoms, 45 k-points, with a search for the band edges over many further k-points): 28 s on 16 vCPUs (Intel Xeon).", "Together these used 13 vCPU-minutes."]}}